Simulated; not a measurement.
{"formula": "TlGeVBr6", "space_group": "P312", "property": "band gap", "method": {"name": "HSE06, without phonons or spin–orbit coupling, but for the values that name the coupling", "program": "dft", "known_error": "In our tests on 44 magnetic insulators of 3d metals, HSE06 missed the measured gap, mostly an edge of absorption, by 0.7 eV on average, and was usually too wide."}, "notes": ["The least direct gap is taken within one spin.", "HSE06's band edges were sought on its k-mesh, at points where the ground state's bands lie at or near their edges, and where its own levels pointed to a narrower gap. So a place that symmetry doesn't fix is usually taken from those bands, and is only rough.", "HSE06 can hold up moments and open a false gap in a compound that is really a metal, as many with one d electron or a mixed valence are.", "That is with the moments along c, and is only an estimate, since a magnet's band edges may be other states in the two methods.", "Coordinates of k are in the reciprocal axes of the conventional cell.", "The remaining notes are on the crystal's structure and ground state.", "r²SCAN+U+rVV10 can choose the wrong magnetic order, or give one to a crystal that really has none."], "caution": "The crystal's structure or ground state is in some doubt; see the notes after the results.", "structure": {"cell": {"a": 6.924, "c": 6.97}, "sites": [["Tl", "1a", 0, 0, 0], ["Ge", "1d", "1/3", "2/3", 0.5], ["V", "1f", "2/3", "1/3", 0.5], ["Br", "6l", 0.3783, 0.0226, 0.7146]], "relaxed_in": "r²SCAN+U+rVV10 (U = 1 eV on V)", "starting_structure": "a calculated one from the Alexandria database"}, "values": {"band_gap_eV": 1.53, "gap_type": "indirect", "valence_top_at": "near k = (0.34, 0.31, 0.17)", "conduction_bottom_at": "near k = (0.64, −0.32, 0.08)", "least_direct_gap_eV": 1.58, "least_direct_gap_at": "near k = (0.34, 0.31, 0.11)", "band_gap_with_spin_orbit_eV": 1.48, "sizes_of_the_largest_moments_within_atomic_spheres_μB": {"V": 1.86}}, "ground_state": {"method": "r²SCAN+U+rVV10", "program": "dft", "energy_above_hull_meV_per_atom": 74, "band_gap_eV": 0.5, "band_gap_with_spin_orbit_eV": 0.46, "magnetic_order": "ferromagnetic", "kind_of_order_is_decided_in_this_method": false}, "notes_on_the_results": {"notes": ["At their nearest, the two edges' k-points lie 0.22 Å⁻¹ apart.", "Both edges belong to the majority spin.", "The gap with spin–orbit coupling is HSE06's, less the 0.05 eV that the coupling takes from the gap in r²SCAN+U+rVV10 on this structure.", "The coupling changes the ground state's gap by at most a third, and on average narrows its direct gaps by under a third of the least one, so the bands are taken not to be inverted by it.", "The remaining notes are on the crystal's structure and ground state.", "The magnetic order is undecided, since the lowest states are too close to rank with confidence.", "The gap depends on the order: in r²SCAN+U+rVV10 and on the same k-points, another state, with opposed spins and no net moment, has a gap that is 0.12 eV wider."]}, "run_times": {"this_property": ["HSE06 single point with band energies (9 atoms, 3×3×3 k-mesh, bands at 6 k-points, spin-polarised): 66 s on 16 vCPUs (Intel Xeon)."]}}